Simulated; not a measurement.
{"formula": "Zn4SeS3", "space_group": "R3m", "property": "second-order optical susceptibility", "method": {"name": "r²SCAN perturbation theory to third order, for the electrons at low frequency with the ions held", "program": "The DFT code, with our own scripts for the figures over directions", "known_error": "In our tests on 17 crystals with gaps over 1.5 eV in r²SCAN, a main entry was typically 15% from the one measured with infrared light and at worst 3 times it, in NaNO₂, and small entries were far rougher."}, "notes": ["The response has local fields but no excitons, and keeps r²SCAN's own gap, which is about 2.1 eV on its k-mesh, though a mesh can miss the band edges.", "d is half of χ⁽²⁾, in Voigt's notation with x along a and z along c. Symmetry, and Kleinman's at low frequency, gives the entries that aren't listed, and all change sign in the inverted crystal.", "A powder's d is Kurtz and Perry's root mean square over orientations, which ignores phase matching. The largest d is a size, without its sign.", "Miller's ratio is the powder's d over the cube of the mean linear susceptibility.", "The remaining notes are on the crystal's structure and ground state.", "The gap in r²SCAN is typically 20 to 30% too narrow, by our tests."], "structure": {"cell": {"a": 3.859, "c": 37.837}, "sites": [["Zn", "3a", 0, 0, 0], ["Zn", "3a", 0, 0, 0.2445], ["Zn", "3a", 0, 0, 0.4963], ["Zn", "3a", 0, 0, 0.748], ["Se", "3a", 0, 0, 0.3092], ["S", "3a", 0, 0, 0.0615], ["S", "3a", 0, 0, 0.558], ["S", "3a", 0, 0, 0.8097]], "relaxed_in": "r²SCAN", "starting_structure": "a calculated one from the Alexandria database"}, "values": {"powder_d_pm_per_V": 10.3, "largest_d_with_pump_and_harmonic_polarised_alike_pm_per_V": 14.6, "light_polarised_for_that_d": "along c", "d_pm_per_V": {"d33": 14.6, "d22": 10.0, "d31": -6.86}, "refractive_indices_for_light_polarised": {"across c": 2.383, "along c": 2.378}, "miller_ratio_pm_per_V": 0.101}, "ground_state": {"method": "r²SCAN", "program": "dft", "energy_above_hull_meV_per_atom": 10, "magnetic_order": "none"}, "run_times": {"this_property": ["r²SCAN DFPT Raman tensors and χ⁽²⁾ with their ground state (8 atoms, 6×6×6 k-mesh, 12×12×12 k-mesh for the density and further k-points of its own for the field's response): 3.0 min on 16 vCPUs (AMD EPYC)."]}}